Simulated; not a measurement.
{"formula": "Mn6FeSnN2", "space_group": "P4/mmm", "property": "magnetocrystalline anisotropy and orbital moments", "method": {"name": "r²SCAN with spin–orbit coupling, in the projected form, by second variation, summed by tetrahedra, without the spins' canting", "program": "dft", "known_error": "On 20 ferromagnetic metals in our tests, given their measured structures and orders, it had the measured easy direction for 16 and the anisotropy constant within a factor of two for 10, but another order can reverse its sign. r²SCAN has no unique form for spins that can tilt. On 60 random magnets with small cells, in the DFT code but with smearing, older PAW data and coarser k-meshes, the spin–orbit part in its multicollinear form, which we trust less, differed from the projected form's by a median of 21%, and had the other sign for 6."}, "notes": ["The anisotropy is for 0 K, and includes the dipolar energy. We haven't tested the orbital moments against measurements.", "The remaining notes are on the crystal's structure and ground state.", "r²SCAN can give a metal moments that are too large, or that the real one lacks, and can choose the wrong order.", "r²SCAN's large moments on Mn made several metals' volumes over 5% too large in our tests.", "r²SCAN puts the magnetic metals Cr, Fe and Co too low in energy beside many of their compounds, so this crystal's energy above the hull may be too high."], "caution": "Some of these results are doubtful; see the notes after them.", "structure": {"cell": {"a": 4.027, "c": 7.948}, "sites": [["Mn", "1a", 0, 0, 0], ["Mn", "1b", 0, 0, 0.5], ["Mn", "4i", 0, 0.5, 0.2367], ["Fe", "1c", 0.5, 0.5, 0], ["Sn", "1d", 0.5, 0.5, 0.5], ["N", "2g", 0, 0, 0.2515]], "relaxed_in": "r²SCAN", "starting_structure": "a calculated one, made by putting other elements into a structure from the Materials Project or the Crystallography Open Database and relaxing it with the learned potential PET-OMat"}, "values": {"anisotropy_constant_MJ_per_m3": -0.63, "anisotropy_energy_meV_per_magnetic_atom": -0.072, "easy_plane_at_right_angles_to": "c", "direction_is_clear_of_the_k_point_error": true, "field_that_turns_it_out_of_the_plane_T": 1.0, "spin_magnetisation_T": 1.56, "orbital_moments_μB": {"spins along c": {"Mn1": 0.009, "Mn2": 0.041, "Mn3": 0.007, "Fe": 0.053, "Sn": 0.002, "N": -0.003}, "spins along a": {"Mn1": 0.002, "Mn2": 0.007, "Mn3": 0.011, "Fe": 0.054, "Sn": 0.0, "N": -0.001}}}, "ground_state": {"method": "r²SCAN", "program": "dft", "energy_above_hull_meV_per_atom": 23, "magnetic_order": "ferrimagnetic"}, "notes_on_the_results": {"notes": ["In the calculated order, spins are parallel out to 2.85 Å, and opposed in all of the Mn2–Mn3 pairs at 2.90 Å and in none of the Mn3–Mn3 pairs at 3.76 Å. An element's sites are numbered as they come in the structure. The real crystal's pattern can be another.", "Spin–orbit coupling is added to the collinear state by second variation. In r²SCAN the spin moments within atomic spheres are Mn1 3.17, Mn2 −2.78, Mn3 3.17, Fe 3.02, Sn −0.03, N −0.05 μB. The magnetic atoms are taken to be those of Mn1, Mn2, Mn3 and Fe.", "The spins lie in the plane at right angles to c. Along c they cost 0.072 meV per magnetic atom more, so K = −0.63 MJ/m³, to within about 0.02 from the k-points and how they are summed.", "In meV per magnetic atom, the energy along a less that along c is made of +0.009 from spin–orbit coupling in second variation with smearing, −0.004 from removing the smearing and −0.077 from the dipolar fields between the atoms (without a sample's shape). Half the change in each element's spin–orbit energy is Mn +0.048, Fe −0.011, Sn −0.029, N +0.000. That splits what two elements cause together equally between them, and would add up to the first part if second order were exact.", "Orbital moments are means over a site's atoms, projected on orthogonalised (Löwdin) atomic orbitals, in second variation, and positive where parallel to the atom's spin.", "As a magnet it has no easy axis, and so no magnetic hardness.", "The elements' parts nearly cancel, so second variation may be far off a self-consistent result.", "The dipolar part is summed over the spin density of the run without spin–orbit coupling. It leaves out each atom's field on itself, taking an atom to be all the points that lie nearest to it. With touching spheres as the atoms, it would be −0.076 meV per magnetic atom, in place of −0.077.", "In its projected form, r²SCAN sees the spin density only along the direction that is being tested, so a tilt of the spins away from that direction has no exchange field. Symmetry lets the spins cant when they lie along some of these directions. The projected form leaves out the energy of that canting, which can exceed the whole anisotropy, and reverse its sign.", "The finest k-mesh has 3,240 points. The directions' energies are summed on it by tetrahedra, which have no smearing but converge more slowly with the k-mesh. The density, the spin and orbital moments and the elements' shares have a Gaussian smearing of 0.1 eV. The PAW data and the cutoff, of 561 eV, are the defaults of the DFT code."]}, "run_times": {"this_property": ["r²SCAN single point (10 atoms, 405 k-points, spin-polarised): 49 s on 4 vCPUs (Intel Xeon).", "NumPy and SciPy, dipolar sum over the spin density: 10 s on 4 vCPUs (Intel Xeon).", "r²SCAN single point with force-theorem magnetic anisotropy, continued from the converged state (10 atoms, 405 k-points, 3,240-point k-mesh for the non-self-consistent bands, spin-polarised): 7.8 min on 4 vCPUs (Intel Xeon).", "Together these used 35 vCPU-minutes."]}}